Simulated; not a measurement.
{"formula": "Tl2SnClF5", "space_group": "I4mm", "property": "orbital make-up of the electronic states", "method": {"name": "r²SCAN+rVV10, with Löwdin's projections of the states", "program": "our DFT code", "known_error": "In our tests on 61 crystals, our DFT code and VASP agreed within 0.05 eV on a centre and 1 point on a share nine times in ten, but another choice of orbitals often changes a share by 10 to 60% of itself, and typically moves a centre by 0.1 eV, or by 0.3 for an early metal's d and 0.7 for a metal's p."}, "notes": ["Our DFT code projects the states on free atoms' orbitals, made orthogonal by Löwdin's method, and our own script averages over energy, so counts and shares are approximate.", "A shell's centre is the mean energy of the middle 80% of its filled states, over all its element's atoms, and its marks are the means around their 10% and 90% points. Its count includes its share of the bonds, so a formally empty shell has one too.", "What a shell has below the lowest energy that is counted, as in the 2s bands of N, O and F, is left out, so its count can be short.", "Energies are from the valence-band top, and states are counted down to −12 eV, or −17 for Tl 6s and Sn 5s. A shell may have gaps between its marks, so its centre is a mean and needn't be a level. Weight in a distant band can pull a mark far out, and the centre too.", "The shares of the highest filled and the lowest empty state are means over any states that are degenerate with them. Those within 0.3 eV can differ, since a flatter band nearby can outweigh that state.", "The rest of the states lies in shells that aren't named, such as most elements' outer s, or in no orbital, as between the atoms.", "These states are calculated without spin–orbit coupling, which would split Sn 5p and Tl 6p.", "The remaining notes are on the crystal's structure and ground state.", "Without spin–orbit coupling, the gap in r²SCAN+rVV10 of a halide of Tl or Pb is typically about 10% too narrow.", "With spin–orbit coupling a gap in r²SCAN+rVV10 is usually too narrow, so it needn't be nearer the real one than the gap without."], "caution": "The crystal's structure or ground state is in some doubt; see the notes after the results.", "structure": {"cell": {"a": 6.462, "c": 8.181}, "sites": [["Tl", "4b", 0, 0.5, 0], ["Sn", "2a", 0, 0, 0.2463], ["Cl", "2a", 0, 0, 0.9527], ["F", "2a", 0, 0, 0.4858], ["F", "8c", 0.2166, 0.2166, 0.2466]], "relaxed_in": "r²SCAN+rVV10", "starting_structure": "a calculated one from the Alexandria database"}, "values": {"filled_shells": {"Tl 6s": {"electrons_per_atom": 1.9, "centre_eV": -2.14, "lower_mark_eV": -4.3, "upper_mark_eV": -0.3}, "Tl 6p": {"electrons_per_atom": 0.4, "centre_eV": -2.83, "lower_mark_eV": -4.0, "upper_mark_eV": -1.0}, "Sn 5s": {"electrons_per_atom": 0.6, "centre_eV": -6.54, "lower_mark_eV": -8.3, "upper_mark_eV": -6.2}, "Sn 5p": {"electrons_per_atom": 0.8, "centre_eV": -4.3, "lower_mark_eV": -4.6, "upper_mark_eV": -3.2}, "Cl 3p": {"electrons_per_atom": 5.3, "centre_eV": -1.44, "lower_mark_eV": -3.9, "upper_mark_eV": -0.2}, "F 2p": {"electrons_per_atom": 5.6, "centre_eV": -2.9, "lower_mark_eV": -4.7, "upper_mark_eV": -1.8}}, "shares_within_0.3_eV_of_the_valence_band_top_percent": {"Cl 3p": 55, "Tl 6s": 36, "F 2p": 8, "Tl 6p": 1, "the rest": 1}, "shares_within_0.3_eV_of_the_conduction_band_bottom_percent": {"Tl 6p": 69, "F 2p": 7, "Cl 3p": 7, "Sn 5s": 6, "Tl 6s": 1, "the rest": 10}, "shares_of_the_highest_filled_state_percent": {"Cl 3p": 57, "Tl 6s": 37, "F 2p": 5, "the rest": 1}, "shares_of_the_lowest_empty_state_percent": {"Tl 6p": 73, "Cl 3p": 8, "F 2p": 4, "Sn 5s": 4, "the rest": 11}}, "ground_state": {"method": "r²SCAN+rVV10", "program": "our DFT code", "energy_above_hull_meV_per_atom": 46, "magnetic_order": "none"}, "notes_on_the_results": {"notes": ["The remaining notes are on the crystal's structure and ground state.", "The crystal's strongest bonds, judged by their lengths, formed layers before its relaxation, and now form a three-dimensional network."]}, "run_times": {"this_property": ["Our DFT code, r²SCAN+rVV10 single point with density of states (9 atoms, 6×6×6 k-mesh, 12×12×12 k-mesh for the density of states): 28 s on 16 vCPUs (Intel Xeon)."]}}